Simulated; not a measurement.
{"formula": "Mg2Pd3Zn", "space_group": "Cmmm", "property": "optical response and colour of a metal", "method": {"name": "r²SCAN", "program": "dft", "known_error": "In our tests on 21 metals, its reflectance near 633 nm missed the measured one by 4 percentage points in the median, but by 19 to 28 in copper, TiN and AuAl₂, and in an earlier test by 38 in VN."}, "notes": ["The spectrum is that of independent particles, without local fields or spin–orbit coupling. The free electrons' damping isn't calculated, but taken as 0.1 eV. The transitions between bands are smeared by 0.1 eV, and their lifetimes, which would smooth peaks and dips, are left out.", "A reflectance is a flat surface's at normal incidence, and the colour is that of its mirror reflection in daylight. They and ε are means over polarisations. The film is free-standing and has that mean ε, and the sunlight is AM1.5G. The sphere is far smaller than the wavelength, and a value for a range is a mean over photon energy.", "The lowest plasmon is taken as the first energy at which ε₁ rises through zero with an ε₂ under 2, or under 5 if that zero is sharp."], "structure": {"cell": {"a": 4.219, "b": 12.654, "c": 6.76}, "sites": [["Mg", "2a", 0, 0, 0], ["Mg", "2d", 0, 0, 0.5], ["Mg", "4i", 0, 0.3336, 0], ["Pd", "4l", 0, 0.5, 0.2571], ["Pd", "8n", 0, 0.1691, 0.2617], ["Zn", "4j", 0, 0.3343, 0.5]], "relaxed_in": "r²SCAN", "starting_structure": "a calculated one from the Alexandria database"}, "values": {"unscreened_plasma_energy_of_free_electrons_eV": 6.69, "least_unscreened_plasma_energy_over_polarisations_eV": 5.8, "polarisation_of_plasmon_and_onset": "along c", "lowest_plasmon_eV": null, "interband_onset_eV": null, "reflectance_percent": {"450 nm": 51, "550 nm": 59, "633 nm": 67, "650 nm": 69}, "permittivity_at_633_nm": {"ε1": -8.8, "ε2": 10}, "interband_ε2": {"0.5 eV": 40, "0.75 eV": 27, "1 eV": 19, "1.25 eV": 14, "1.5 eV": 12, "2 eV": 9.5, "3 eV": 7.3, "5 eV": 5.2}, "plasmonic_quality_−ε1/ε2_at_633_nm": 0.86, "colour_CIELAB": {"L*": 82, "a*": 2, "b*": 9, "C*": 9}, "sunlight_absorbed_by_an_opaque_piece_percent": 30, "daylight_through_a_10_nm_film_percent": 39, "width_of_hyperbolic_range_eV": 0.0, "absorption_of_a_small_sphere_in_water_um2_per_um3": {"400 to 700 nm": 28, "700 to 1350 nm": 4.2}, "mean_interband_ε2_from_800_to_2500_nm": 21}, "ground_state": {"method": "r²SCAN", "program": "dft", "energy_above_hull_meV_per_atom": 6, "magnetic_order": "none"}, "notes_on_the_results": {"notes": ["The free electrons' plasma energy is 6.69 eV (5.9 along a, 5.8 along b and 8.1 along c). The plasmon is given for light polarised along c, where the crystal conducts best. That polarisation's ε₁ first rises through zero at 7.22 eV, but with an ε₂ of 2.4 that is too damped to count as a plasmon. With such a loss a zero counts only if its width is under a fifth of its energy, and this one's width is 4.47 eV. That polarisation has no plasmon up to 24 eV.", "For light polarised along c, the ε₂ of the transitions between bands is already over 1 at 0.3 eV, the lowest energy that is looked at, so no onset is given.", "At 633 nm, by axis, ε is −7.5 + 13i along a, −7.9 + 13i along b and −11 + 5.5i along c. Depending on the polarisation, it reflects 61% along a, 62% along b and 79% along c, a contrast of 18 points.", "The absorption of a small sphere of it in water has no strong, clear peak between 0.5 and 5 eV, but rises to 86 μm² per μm³ by 5 eV. The sphere's plasmon needs ε₁ near −3.5 and a small ε₂.", "From 7.02 eV to 7.21 eV, ε₁ is negative for one polarisation and positive for another. But to count as hyperbolic it has to be larger in size than ε₂ in both, and no such range is 0.05 eV wide. Within that stretch it comes nearest at 7.14 eV, where ε is 0.07 + 2.9i along a, 0.10 + 2.9i along b and −0.08 + 2.5i along c."]}, "run_times": {"this_property": ["r²SCAN single point with independent-particle optics (12 atoms, 320 k-points, 80-point k-mesh for the optics, 175 bands, k·p interpolation between the k-points): 2.7 min on 4 vCPUs (AMD EPYC)."]}}